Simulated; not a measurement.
{"series": "O on N in cubic BN", "what_changes": "the dopant's concentration, and with it the shape of its ordered array", "about": "These values are gathered from the members' own records, and the series may have further members that aren't given here. A pair of members is compared in the methods that have both. The methods disagree on it if two put it in opposite orders, each by more than any stated margin, and it's otherwise too close to tell if one is within that margin. Signs are counted likewise. A percentage is null where the mean size is within the margin. Agreement between methods doesn't show that they're right.", "quantities": [{"quantity": "free electrons for each dopant, with holes negative", "methods_and_checks": ["Plane-wave PAW calculations in VASP 6.6.1 (our patched build) of ordered supercells with the undoped lattice, on r²SCAN's structures (with rVV10 in a layered host), with no spin–orbit coupling. Our own script unfolds their bands onto the host's."], "members": [{"member": "1.56% of the N sites (1.3×10²¹ cm⁻³)", "note": "In r²SCAN and TASK its effect on the Fermi level is uncertain. In HSE06, r²SCAN, TASK and LAK it mixes so much with the band that its mass is rough.", "HSE06": 1.0, "r²SCAN": 1.0, "TASK": 1.0, "LAK": 1.0}, {"member": "3.12% of the N sites (2.7×10²¹ cm⁻³)", "note": "In HSE06, r²SCAN, TASK and LAK it mixes so much with the band that its mass is rough.", "HSE06": 1.0, "r²SCAN": 1.0, "TASK": 1.0, "LAK": 1.0}, {"member": "6.25% of the N sites (5.3×10²¹ cm⁻³)", "note": "In r²SCAN and TASK its effect on the Fermi level is uncertain. In HSE06, r²SCAN, TASK and LAK it mixes so much with the band that its mass is rough.", "HSE06": 1.0, "r²SCAN": 1.0, "TASK": 1.0, "LAK": 1.0}], "agreement": {"margin": 0.15, "all methods": {"on_each_member's_sign": {"agree": 3, "disagree": 0}, "on_each_pair's_order": {"agree": 0, "disagree": 0, "too_close_to_tell": 3}}, "r²SCAN against HSE06": {"on_each_member's_sign": {"agree": 3, "disagree": 0}, "on_each_pair's_order": {"agree": 0, "disagree": 0, "too_close_to_tell": 3}, "mean_difference": 0.0, "mean_absolute_difference_as_percent_of_the_mean_size": 0.0, "mean_absolute_difference_in_changes_between_members_as_percent_of_their_mean_size": null}, "TASK against HSE06": {"on_each_member's_sign": {"agree": 3, "disagree": 0}, "on_each_pair's_order": {"agree": 0, "disagree": 0, "too_close_to_tell": 3}, "mean_difference": 0.0, "mean_absolute_difference_as_percent_of_the_mean_size": 0.0, "mean_absolute_difference_in_changes_between_members_as_percent_of_their_mean_size": null}, "LAK against HSE06": {"on_each_member's_sign": {"agree": 3, "disagree": 0}, "on_each_pair's_order": {"agree": 0, "disagree": 0, "too_close_to_tell": 3}, "mean_difference": 0.0, "mean_absolute_difference_as_percent_of_the_mean_size": 0.0, "mean_absolute_difference_in_changes_between_members_as_percent_of_their_mean_size": null}}}, {"quantity": "the change in the gap between the host's band edges, at the undoped lattice, in eV", "methods_and_checks": ["Plane-wave PAW calculations in VASP 6.6.1 (our patched build) of ordered supercells with the undoped lattice, on r²SCAN's structures (with rVV10 in a layered host), with no spin–orbit coupling. Our own script unfolds their bands onto the host's. None of these functionals has the carriers' dynamical screening, which narrows a real doped crystal's gap, and only the hybrid has part of their exchange. The gap's narrowing by carriers missed our check: for Si in β-Ga₂O₃ and Zn in GaAs, HSE06 gave only about 12% of that inferred from measurements, and the meta-GGAs about 5%. For 11 isovalent dopants in tetrahedral hosts and In₂O₃, HSE06's change of gap, with the lattice free, always had the measured sign, and a median error of 0.02 eV, or 18% (15 to 34% in the meta-GGAs). It missed our check on the differences between one host's dopants. The array's shape matters. For 147 dopants in two shapes of cell, scaled to one concentration, r²SCAN's change of gap differed by a median of 0.012 eV (28% of it), and for one in ten by over 0.04 eV, or more than its own size. The edges are the host's own, at Γ and at X, and each is the mean of any states that the dopant splits, at one k-point of the cell. Its own states, a split-off one or another valley may lie further into the gap."], "members": [{"member": "1.56% of the N sites (1.3×10²¹ cm⁻³)", "note": "In r²SCAN and TASK its effect on the Fermi level is uncertain. In HSE06, r²SCAN, TASK and LAK it mixes so much with the band that its mass is rough.", "HSE06": -0.1, "r²SCAN": -0.044, "TASK": -0.052, "LAK": -0.058}, {"member": "3.12% of the N sites (2.7×10²¹ cm⁻³)", "note": "In HSE06, r²SCAN, TASK and LAK it mixes so much with the band that its mass is rough.", "HSE06": -0.093, "r²SCAN": -0.013, "TASK": -0.027, "LAK": -0.04}, {"member": "6.25% of the N sites (5.3×10²¹ cm⁻³)", "note": "In r²SCAN and TASK its effect on the Fermi level is uncertain. In HSE06, r²SCAN, TASK and LAK it mixes so much with the band that its mass is rough.", "HSE06": -0.082, "r²SCAN": 0.052, "TASK": 0.026, "LAK": 0.004}], "agreement": {"margin": 0.01, "all methods": {"on_each_member's_sign": {"agree": 2, "disagree": 1}, "on_each_pair's_order": {"agree": 2, "disagree": 0, "too_close_to_tell": 1}}, "r²SCAN against HSE06": {"on_each_member's_sign": {"agree": 2, "disagree": 1}, "on_each_pair's_order": {"agree": 2, "disagree": 0, "too_close_to_tell": 1}, "mean_difference": 0.09, "mean_absolute_difference_as_percent_of_the_mean_size": 98.2, "mean_absolute_difference_in_changes_between_members_as_percent_of_their_mean_size": 433.3}, "TASK against HSE06": {"on_each_member's_sign": {"agree": 2, "disagree": 1}, "on_each_pair's_order": {"agree": 2, "disagree": 0, "too_close_to_tell": 1}, "mean_difference": 0.074, "mean_absolute_difference_as_percent_of_the_mean_size": 80.7, "mean_absolute_difference_in_changes_between_members_as_percent_of_their_mean_size": 333.3}, "LAK against HSE06": {"on_each_member's_sign": {"agree": 2, "disagree": 0, "too_close_to_tell": 1}, "on_each_pair's_order": {"agree": 2, "disagree": 0, "too_close_to_tell": 1}, "mean_difference": 0.0603, "mean_absolute_difference_as_percent_of_the_mean_size": 65.8, "mean_absolute_difference_in_changes_between_members_as_percent_of_their_mean_size": 244.4}}}, {"quantity": "the change in the gap once the lattice is free, in eV", "methods_and_checks": ["Plane-wave PAW calculations in VASP 6.6.1 (our patched build) of ordered supercells with the undoped lattice, on r²SCAN's structures (with rVV10 in a layered host), with no spin–orbit coupling. Our own script unfolds their bands onto the host's. None of these functionals has the carriers' dynamical screening, which narrows a real doped crystal's gap, and only the hybrid has part of their exchange. The gap's narrowing by carriers missed our check: for Si in β-Ga₂O₃ and Zn in GaAs, HSE06 gave only about 12% of that inferred from measurements, and the meta-GGAs about 5%. For 11 isovalent dopants in tetrahedral hosts and In₂O₃, HSE06's change of gap, with the lattice free, always had the measured sign, and a median error of 0.02 eV, or 18% (15 to 34% in the meta-GGAs). It missed our check on the differences between one host's dopants. The array's shape matters. For 147 dopants in two shapes of cell, scaled to one concentration, r²SCAN's change of gap differed by a median of 0.012 eV (28% of it), and for one in ten by over 0.04 eV, or more than its own size. The edges are the host's own, at Γ and at X, and each is the mean of any states that the dopant splits, at one k-point of the cell. Its own states, a split-off one or another valley may lie further into the gap. To that is added the undoped host's change of gap, in r²SCAN, under the strain that would free the doped cell."], "members": [{"member": "1.56% of the N sites (1.3×10²¹ cm⁻³)", "note": "In r²SCAN and TASK its effect on the Fermi level is uncertain. In HSE06, r²SCAN, TASK and LAK it mixes so much with the band that its mass is rough.", "HSE06": -0.102, "r²SCAN": -0.046, "TASK": -0.054, "LAK": -0.06}, {"member": "3.12% of the N sites (2.7×10²¹ cm⁻³)", "note": "In HSE06, r²SCAN, TASK and LAK it mixes so much with the band that its mass is rough.", "HSE06": -0.097, "r²SCAN": -0.017, "TASK": -0.031, "LAK": -0.044}, {"member": "6.25% of the N sites (5.3×10²¹ cm⁻³)", "note": "In r²SCAN and TASK its effect on the Fermi level is uncertain. In HSE06, r²SCAN, TASK and LAK it mixes so much with the band that its mass is rough.", "HSE06": -0.09, "r²SCAN": 0.044, "TASK": 0.017, "LAK": -0.005}], "agreement": {"margin": 0.01, "all methods": {"on_each_member's_sign": {"agree": 2, "disagree": 1}, "on_each_pair's_order": {"agree": 1, "disagree": 0, "too_close_to_tell": 2}}, "r²SCAN against HSE06": {"on_each_member's_sign": {"agree": 2, "disagree": 1}, "on_each_pair's_order": {"agree": 1, "disagree": 0, "too_close_to_tell": 2}, "mean_difference": 0.09, "mean_absolute_difference_as_percent_of_the_mean_size": 93.4, "mean_absolute_difference_in_changes_between_members_as_percent_of_their_mean_size": null}, "TASK against HSE06": {"on_each_member's_sign": {"agree": 2, "disagree": 1}, "on_each_pair's_order": {"agree": 1, "disagree": 0, "too_close_to_tell": 2}, "mean_difference": 0.0737, "mean_absolute_difference_as_percent_of_the_mean_size": 76.5, "mean_absolute_difference_in_changes_between_members_as_percent_of_their_mean_size": null}, "LAK against HSE06": {"on_each_member's_sign": {"agree": 2, "disagree": 0, "too_close_to_tell": 1}, "on_each_pair's_order": {"agree": 1, "disagree": 0, "too_close_to_tell": 2}, "mean_difference": 0.06, "mean_absolute_difference_as_percent_of_the_mean_size": 62.3, "mean_absolute_difference_in_changes_between_members_as_percent_of_their_mean_size": null}}}, {"quantity": "the Fermi level's depth into the conduction band, in eV", "methods_and_checks": ["Plane-wave PAW calculations in VASP 6.6.1 (our patched build) of ordered supercells with the undoped lattice, on r²SCAN's structures (with rVV10 in a layered host), with no spin–orbit coupling. Our own script unfolds their bands onto the host's. The rise of the absorption edge, or of the Fermi level over the valence edge, missed our check: for 10 donors in oxides and GaN, HSE06's was always above the measured one, by a median of 0.24 eV, or 82%, and the meta-GGAs' by 0.23 to 0.29 eV. It had the right order in 39 of the 41 pairs of one lab's samples that differ by over 0.05 eV. Between two shapes of cell, for 120 donors and acceptors in r²SCAN, the dopant's effect on the Fermi level differed by a median of 0.006 eV (2% of its depth), and for one in ten by over 0.04 eV (9%). Its effect on the mass differed by under 4% of the mass for nine in ten."], "members": [{"member": "1.56% of the N sites (1.3×10²¹ cm⁻³)", "note": "In r²SCAN and TASK its effect on the Fermi level is uncertain. In HSE06, r²SCAN, TASK and LAK it mixes so much with the band that its mass is rough.", "TASK": 0.367}, {"member": "3.12% of the N sites (2.7×10²¹ cm⁻³)", "note": "In HSE06, r²SCAN, TASK and LAK it mixes so much with the band that its mass is rough."}, {"member": "6.25% of the N sites (5.3×10²¹ cm⁻³)", "note": "In r²SCAN and TASK its effect on the Fermi level is uncertain. In HSE06, r²SCAN, TASK and LAK it mixes so much with the band that its mass is rough.", "TASK": 0.846}]}, {"quantity": "the electrons' optical mass, in free electron masses", "methods_and_checks": ["Plane-wave PAW calculations in VASP 6.6.1 (our patched build) of ordered supercells with the undoped lattice, on r²SCAN's structures (with rVV10 in a layered host), with no spin–orbit coupling. Our own script unfolds their bands onto the host's. The masses missed our check against measured plasma energies: for 10 pairs of host and dopant, HSE06's median error was 32%, and the meta-GGAs' 19 to 34%. In HSE06, Mo in In₂O₃ got no mass, and counts as a miss. P in Ge was within 1%, Sn in In₂O₃ about 10% too light, C in GaAs 45% too heavy, and Nb in SrTiO₃ 65% too light. Two labs' masses for Al in ZnO themselves differ by a factor of 1.8. Between two shapes of cell, for 120 donors and acceptors in r²SCAN, the dopant's effect on the Fermi level differed by a median of 0.006 eV (2% of its depth), and for one in ten by over 0.04 eV (9%). Its effect on the mass differed by under 4% of the mass for nine in ten."], "members": [{"member": "1.56% of the N sites (1.3×10²¹ cm⁻³)", "note": "In r²SCAN and TASK its effect on the Fermi level is uncertain. In HSE06, r²SCAN, TASK and LAK it mixes so much with the band that its mass is rough.", "HSE06": 0.412, "r²SCAN": 0.429, "TASK": 0.403, "LAK": 0.438}, {"member": "3.12% of the N sites (2.7×10²¹ cm⁻³)", "note": "In HSE06, r²SCAN, TASK and LAK it mixes so much with the band that its mass is rough.", "HSE06": 0.433, "r²SCAN": 0.463, "TASK": 0.432, "LAK": 0.47}, {"member": "6.25% of the N sites (5.3×10²¹ cm⁻³)", "note": "In r²SCAN and TASK its effect on the Fermi level is uncertain. In HSE06, r²SCAN, TASK and LAK it mixes so much with the band that its mass is rough.", "HSE06": 0.444, "r²SCAN": 0.485, "TASK": 0.452, "LAK": 0.484}], "agreement": {"margin": 0.04, "all methods": {"on_each_member's_sign": {"agree": 3, "disagree": 0}, "on_each_pair's_order": {"agree": 0, "disagree": 0, "too_close_to_tell": 3}}, "r²SCAN against HSE06": {"on_each_member's_sign": {"agree": 3, "disagree": 0}, "on_each_pair's_order": {"agree": 0, "disagree": 0, "too_close_to_tell": 3}, "mean_difference": 0.0293, "mean_absolute_difference_as_percent_of_the_mean_size": 6.8, "mean_absolute_difference_in_changes_between_members_as_percent_of_their_mean_size": null}, "TASK against HSE06": {"on_each_member's_sign": {"agree": 3, "disagree": 0}, "on_each_pair's_order": {"agree": 0, "disagree": 0, "too_close_to_tell": 3}, "mean_difference": -0.000667, "mean_absolute_difference_as_percent_of_the_mean_size": 1.4, "mean_absolute_difference_in_changes_between_members_as_percent_of_their_mean_size": null}, "LAK against HSE06": {"on_each_member's_sign": {"agree": 3, "disagree": 0}, "on_each_pair's_order": {"agree": 0, "disagree": 0, "too_close_to_tell": 3}, "mean_difference": 0.0343, "mean_absolute_difference_as_percent_of_the_mean_size": 8.0, "mean_absolute_difference_in_changes_between_members_as_percent_of_their_mean_size": null}}}, {"quantity": "the electrons' optical mass over that of the undoped host's rigid bands with as many, less one, in %", "methods_and_checks": ["Plane-wave PAW calculations in VASP 6.6.1 (our patched build) of ordered supercells with the undoped lattice, on r²SCAN's structures (with rVV10 in a layered host), with no spin–orbit coupling. Our own script unfolds their bands onto the host's. Between two shapes of cell, for 120 donors and acceptors in r²SCAN, the dopant's effect on the Fermi level differed by a median of 0.006 eV (2% of its depth), and for one in ten by over 0.04 eV (9%). Its effect on the mass differed by under 4% of the mass for nine in ten."], "members": [{"member": "1.56% of the N sites (1.3×10²¹ cm⁻³)", "note": "In r²SCAN and TASK its effect on the Fermi level is uncertain. In HSE06, r²SCAN, TASK and LAK it mixes so much with the band that its mass is rough.", "HSE06": 1.0, "r²SCAN": 3.0, "TASK": 2.0, "LAK": 3.0}, {"member": "3.12% of the N sites (2.7×10²¹ cm⁻³)", "note": "In HSE06, r²SCAN, TASK and LAK it mixes so much with the band that its mass is rough.", "HSE06": 1.0, "r²SCAN": 5.0, "TASK": 3.0, "LAK": 5.0}, {"member": "6.25% of the N sites (5.3×10²¹ cm⁻³)", "note": "In r²SCAN and TASK its effect on the Fermi level is uncertain. In HSE06, r²SCAN, TASK and LAK it mixes so much with the band that its mass is rough.", "HSE06": -5.0, "r²SCAN": 1.0, "TASK": -1.0, "LAK": -1.0}], "agreement": {"margin": 8.0, "all methods": {"on_each_member's_sign": {"agree": 0, "disagree": 0, "too_close_to_tell": 3}, "on_each_pair's_order": {"agree": 0, "disagree": 0, "too_close_to_tell": 3}}, "r²SCAN against HSE06": {"on_each_member's_sign": {"agree": 0, "disagree": 0, "too_close_to_tell": 3}, "on_each_pair's_order": {"agree": 0, "disagree": 0, "too_close_to_tell": 3}, "mean_difference": 4.0, "mean_absolute_difference_as_percent_of_the_mean_size": null, "mean_absolute_difference_in_changes_between_members_as_percent_of_their_mean_size": null}, "TASK against HSE06": {"on_each_member's_sign": {"agree": 0, "disagree": 0, "too_close_to_tell": 3}, "on_each_pair's_order": {"agree": 0, "disagree": 0, "too_close_to_tell": 3}, "mean_difference": 2.33, "mean_absolute_difference_as_percent_of_the_mean_size": null, "mean_absolute_difference_in_changes_between_members_as_percent_of_their_mean_size": null}, "LAK against HSE06": {"on_each_member's_sign": {"agree": 0, "disagree": 0, "too_close_to_tell": 3}, "on_each_pair's_order": {"agree": 0, "disagree": 0, "too_close_to_tell": 3}, "mean_difference": 3.33, "mean_absolute_difference_as_percent_of_the_mean_size": null, "mean_absolute_difference_in_changes_between_members_as_percent_of_their_mean_size": null}}}, {"quantity": "the lattice's mean linear strain over the dopants' density, in Å³", "methods_and_checks": ["r²SCAN in VASP 6.6.1 (our patched build): the stress of an ordered supercell, relaxed at the undoped lattice, over the host's stiffness. Against measured lattices, for 17 dopants in Si, Ge, diamond, GaAs, GaSb and two oxides, the median error in the strain over the dopants' density was 0.25 Å³, or 9%, with every sign right, which passed our check. In those oxides, Nb's in SrTiO₃ was 1% too large, and Sn's in In₂O₃ 37% too small. It has no layered host."], "members": [{"member": "1.56% of the N sites (1.3×10²¹ cm⁻³)", "note": "In r²SCAN and TASK its effect on the Fermi level is uncertain. In HSE06, r²SCAN, TASK and LAK it mixes so much with the band that its mass is rough.", "r²SCAN": 0.37}, {"member": "3.12% of the N sites (2.7×10²¹ cm⁻³)", "note": "In HSE06, r²SCAN, TASK and LAK it mixes so much with the band that its mass is rough.", "r²SCAN": 0.38}, {"member": "6.25% of the N sites (5.3×10²¹ cm⁻³)", "note": "In r²SCAN and TASK its effect on the Fermi level is uncertain. In HSE06, r²SCAN, TASK and LAK it mixes so much with the band that its mass is rough.", "r²SCAN": 0.42}]}]}